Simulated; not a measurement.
{"formula": "DyTm2N3", "space_group": "P-3m1", "property": "refractive index and optical absorption", "method": {"name": "r²SCAN by independent particles, moved to HSE06's gap, without excitons, local fields, phonons or spin–orbit coupling", "program": "our DFT code", "known_error": "We have no test with 4f electrons held in the core, and in our tests on 54 other crystals with direct gaps over 1.2 eV, it missed the refractive index measured below the gap by 3% on average."}, "notes": ["The 4f electrons of Dy and Tm are held in the core, so every transition from or to them is missing, and the real crystal can absorb light below these onsets.", "The onsets share the error of HSE06's gap. In our tests on six semiconductors with 4f electrons in the core, HSE06's gap was narrower than the measured one, mostly an edge of absorption, by 0.35 eV on average and by up to 0.6.", "The remaining notes are on the crystal's structure and ground state.", "Dy and Tm are calculated as trivalent, with their 4f electrons held in the core, so those moments and levels are left out. Their PAW files are pslibrary's, regenerated with an added f projector that was set by agreement with VASP.", "Tm's empty 4f level may really lie below the conduction band, and narrow the gap."], "caution": "The crystal's structure or ground state is in some doubt; see the notes after the results.", "values": {"refractive_index_at_long_wavelengths": 2.97, "electronic_permittivity": 8.83, "refractive_index_at_589_nm": 3.01, "refractive_index_at_589_nm_by_polarisation": {"across c": 3.02, "along c": 3.01}, "birefringence_at_long_wavelengths": 0.003, "birefringence_at_589_nm": 0.002, "abbe_number": null, "onset_of_direct_absorption_at_1_per_μm_eV": 1.45, "onset_above_band_gap_eV": 0.51, "onset_of_direct_absorption_at_10_per_μm_eV": 1.53, "direct_absorption_at_589_nm_per_μm": 20, "efficiency_of_an_ideal_solar_cell_0.5_μm_thick_by_direct_absorption_percent": 18.1}, "structure": {"cell": {"a": 3.407, "c": 8.346}, "sites": [["Dy", "1a", 0, 0, 0], ["Tm", "2d", "1/3", "2/3", 0.3352], ["N", "1b", 0, 0, 0.5], ["N", "2d", "1/3", "2/3", 0.8294]], "relaxed_in": "r²SCAN", "starting_structure": "a calculated one from the Open Quantum Materials Database"}, "ground_state": {"method": "r²SCAN", "program": "our DFT code", "energy_above_hull_meV_per_atom": 6, "magnetic_order_without_4f_moments": "none"}, "notes_on_the_results": {"notes": ["Every transition is moved up by 0.55 eV, which makes the least direct gap 1.45 eV, as in HSE06. The band gap in HSE06 is 0.94 eV, and without phonons nothing is absorbed between the two.", "The transition across r²SCAN's least direct gap, at M, is allowed: its Kane energy 2|p|²/m is 3.72 eV, as a mean over polarisations. That is summed over the 2 transitions within about 0.03 eV of the lowest.", "Up to 8 eV, the mean ε₂, smoothed by 0.1 eV, has a peak of 5.7 at 1.9 eV.", "Light of 589 nm lies above the direct gap, so the index there is the real part of a complex one, which we haven't tested and which can change fast with the wavelength. The mean index doesn't rise from 656 nm to 486, where it is 3.18 and 2.79, so it has no Abbe number.", "Sunlight (AM1.5G) offers 51.5 mA/cm² above the band gap of 0.94 eV, of which a film 500 nm thick on a mirror, with no reflection at its front, absorbs 30.8 by direct transitions. With only the radiative loss of a perfect absorber with that gap, a film's efficiency would be 18.1%. With so indirect a gap a real film also absorbs with a phonon's help, as silicon does, and could be far more efficient.", "The remaining notes are on the crystal's structure and ground state.", "In r²SCAN, a gap as narrow as this crystal's is often half the real one, or less."]}, "run_times": {"this_property": ["Our DFT code, HSE06 single point with band energies (6 atoms, 243 k-points, bands at 3 k-points): 64 s on 16 vCPUs (Intel Xeon).", "Our DFT code, r²SCAN single point with independent-particle optics (6 atoms, 500 k-points, 58 bands, k·p interpolation between the k-points): 74 s on 4 vCPUs (Intel Xeon).", "Our DFT code, r²SCAN single point with independent-particle optics (6 atoms, 500 k-points, 1 k-point for the optics, 24 empty bands): 10 s on 4 vCPUs (Intel Xeon).", "Together these used 23 vCPU-minutes."]}}